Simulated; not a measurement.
{"formula": "CsLi2BrCl2", "space_group": "Cmcm", "property": "refractive index and optical absorption", "method": {"name": "r²SCAN+rVV10 by independent particles, moved to HSE06's gap, without excitons, local fields, phonons or spin–orbit coupling", "program": "dft", "known_error": "In our tests on 54 crystals with direct gaps over 1.2 eV, it missed the refractive index measured below the gap by 3% on average, while Abbe numbers were about a quarter too high, and absorption near the edge was often only half the measured."}, "notes": ["The onsets rest on HSE06's gap, which is too narrow in such halides, and leave out excitons, which lower a real edge and so take back part of that error. In our tests on five, that gap lay from 1.5 eV under the measured edge of absorption to 0.3 above it.", "The remaining notes are on the crystal's structure and ground state.", "The gap of a halide in r²SCAN+rVV10 is typically 25 to 35% too narrow, by our tests."], "caution": "Some of these results are doubtful; see the notes after them.", "values": {"refractive_index_at_long_wavelengths": 1.64, "electronic_permittivity": 2.68, "refractive_index_at_589_nm": 1.66, "refractive_index_at_589_nm_by_polarisation": {"along a": 1.66, "along b": 1.65, "along c": 1.67}, "birefringence_at_long_wavelengths": 0.013, "birefringence_at_589_nm": 0.014, "abbe_number": 47, "onset_of_direct_absorption_at_1_per_μm_eV": 6.55, "onset_above_band_gap_eV": 0.13, "onset_of_direct_absorption_at_10_per_μm_eV": 7.3, "direct_absorption_at_589_nm_per_μm": 0, "efficiency_of_an_ideal_solar_cell_0.5_μm_thick_by_direct_absorption_percent": 0.0}, "structure": {"cell": {"a": 9.53, "b": 11.634, "c": 5.864}, "sites": [["Cs", "4c", 0, 0.1742, 0.25], ["Li", "8e", 0.3344, 0, 0], ["Br", "4c", 0, 0.615, 0.25], ["Cl", "8g", 0.2093, 0.892, 0.25]], "relaxed_in": "r²SCAN+rVV10", "starting_structure": "a calculated one from the Alexandria database"}, "ground_state": {"method": "r²SCAN+rVV10", "program": "dft", "energy_above_hull_meV_per_atom": 47, "magnetic_order": "none"}, "notes_on_the_results": {"notes": ["Every transition is moved up by 0.63 eV, which makes the least direct gap 6.42 eV, as in HSE06. That is also its band gap.", "The transition across r²SCAN+rVV10's least direct gap, at Γ, is allowed: its Kane energy 2|p|²/m is 1.88 eV, as a mean over polarisations (0.00 along a, 5.6 along b and 0.00 along c). Another strong transition lies only 0.15 eV higher, and isn't counted.", "Some polarisation reaches 1 per μm at 6.44 eV, and at 6.79 eV all of them do, a spread of 0.34 eV. By axis, it is first reached at 6.58 eV along a, 6.44 eV along b and 6.79 eV along c.", "Up to 13 eV, the mean ε₂, smoothed by 0.1 eV, has peaks of 4.4 at 8.7 eV and 4.1 at 11.3 eV.", "Spin–orbit coupling, which is left out, narrows the band gap by 0.06 eV, and may move the onsets by as much.", "The remaining notes are on the crystal's structure and ground state.", "The crystal's relaxation began in space group P2_1/m with 12 atoms in the primitive cell, and ended within 0.03 Å of the higher symmetry of space group Cmcm."]}, "run_times": {"this_property": ["HSE06 single point with band energies (12 atoms, 18 k-points, bands at 7 k-points): 6 s on 16 vCPUs (AMD EPYC).", "r²SCAN+rVV10 single point with independent-particle optics (12 atoms, 54 k-points, 100 bands, k·p interpolation between the k-points): 22 s on 4 vCPUs (AMD EPYC).", "r²SCAN+rVV10 single point with independent-particle optics (12 atoms, 54 k-points, 1 k-point for the optics, 37 empty bands): 24 s on 4 vCPUs (Intel Xeon).", "Together these used 4.7 vCPU-minutes."]}}